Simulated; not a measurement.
{"formula": "RbNiU2S4", "space_group": "Cmcm", "property": "electric field gradients and quadrupole couplings", "method": {"name": "r²SCAN", "program": "our DFT code", "known_error": "In our tests on 74 crystals, none a known magnet or with a U, 83 quadrupole couplings lay typically 10% from the measured ones, but small ones can be far off, and in four salts with nearly degenerate d orbitals Fe's Mössbauer splittings were mostly 1.6 to 3 times too large."}, "notes": ["The gradients are for atoms at rest. Vzz is the tensor's principal value of largest size. A coupling is the size of eQVzz/h, for the isotope's tabulated quadrupole moment Q (Stone, IAEA, INDC(NDS)-0833, 2021). A site's number counts its element's sites in the structure's order.", "Spin–orbit coupling is left out, which can move the gradients at and beside U. In our tests it moved some heavy elements' by next to nothing, and Bi's in Bi₂Se₃ by over half.", "The gradient at Ni is less sure than the known error says. In our repeats of gradients over 0.3 × 10²¹ V/m² that passed our other checks, our DFT code's and VASP's sizes differed by over a quarter at 17 of 48 sites of Ni and 12 of 44 of Ir, against 4% of all others.", "The gradients are those of the magnetic state, whose order, uneven filling of the orbitals or slight distortion can give a site a gradient or an asymmetry that the structure's symmetry forbids. Where it makes a site's atoms differ, the largest is given. An NQR line leaves out the hyperfine field of that order, which would split it.", "The remaining notes are on the crystal's structure and ground state.", "A partly filled 5f shell has several states in r²SCAN, and a calculation can end in one that is up to 0.1 eV per atom above the lowest, with another gap and another ranking of the magnetic orders. In our tests, r²SCAN's volumes for metals with moments on uranium ran from 4% too small to 7% too large.", "DFT can miss strong correlation in the 5f bands of uranium, so the real states at the Fermi level may be quite different.", "r²SCAN can give a metal moments that are too large, or that the real one lacks, and can choose the wrong order."], "caution": "Some of these results are doubtful; see the notes after them.", "structure": {"cell": {"a": 3.91, "b": 14.008, "c": 13.574}, "sites": [["Rb", "4c", 0, 0.0964, 0.25], ["Ni", "4c", 0, 0.8285, 0.25], ["U", "8f", 0, 0.3631, 0.0606], ["S", "4a", 0, 0, 0], ["S", "4c", 0, 0.4134, 0.25], ["S", "8f", 0, 0.2659, 0.6152]], "relaxed_in": "r²SCAN", "starting_structure": "a calculated one from the Alexandria database"}, "values": {"sites": {"Rb": {"Vzz_1e21_V_per_m2": -2.91, "asymmetry": 0.36, "Vzz_axis": "along b", "isotope": "87Rb", "quadrupole_coupling_size_MHz": 9.39, "highest_NQR_line_MHz": 4.79}, "Ni": {"Vzz_1e21_V_per_m2": 4.97, "asymmetry": 0.02, "isotope": "61Ni", "quadrupole_coupling_size_MHz": 19.5, "highest_NQR_line_MHz": 9.74}, "U": {"Vzz_1e21_V_per_m2": null}, "S1": {"Vzz_1e21_V_per_m2": -1.09, "asymmetry": 0.72, "isotope": "33S", "quadrupole_coupling_size_MHz": 1.83, "highest_NQR_line_MHz": 0.992}, "S2": {"Vzz_1e21_V_per_m2": 5.08, "asymmetry": 0.54, "isotope": "33S", "quadrupole_coupling_size_MHz": 8.52, "highest_NQR_line_MHz": 4.46}, "S3": {"Vzz_1e21_V_per_m2": 3.16, "asymmetry": 0.05, "isotope": "33S", "quadrupole_coupling_size_MHz": 5.3, "highest_NQR_line_MHz": 2.65}}}, "ground_state": {"method": "r²SCAN", "program": "our DFT code", "energy_above_hull_meV_per_atom": 25, "magnetic_order": "ferromagnetic", "kind_of_order_is_decided_in_this_method": false}, "notes_on_the_results": {"notes": ["In 10²¹ V/m², Vzz comes out as +7.92 (asymmetry 0.25) at U. That isn't given as a value, since the f shell may be partly filled, and this calculation can't be relied on for which of its orbitals are filled.", "At Ni, S1, S2 and S3, a coarser mesh of k-points may change the gradient by up to a quarter, or by 0.04 × 10²¹ V/m² where it is small.", "The remaining notes are on the crystal's structure and ground state.", "The ground state's moments on uranium are the spins alone, without the orbital moments that spin–orbit coupling brings. The real moments on uranium, and their order, may be quite different, and in many such metals they vanish.", "The magnetic order is undecided, since the runs disagree on how the lowest states rank."]}, "run_times": {"this_property": ["Our DFT code, r²SCAN single point with electric field gradients (16 atoms, 576 k-points, spin-polarised): 8.6 min on 32 vCPUs (Intel Xeon).", "Our DFT code, r²SCAN single point with electric field gradients (16 atoms, 240 k-points, spin-polarised): 8.2 min on 16 vCPUs (Intel Xeon).", "Together these used 6.8 vCPU-hours."]}}